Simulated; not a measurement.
{"material": "amorphous SiO₂/largely crystalline HfO₂ with an oxide layer of 50% Dy and 50% Sr", "family": "dipole layers between amorphous silica and largely crystalline hafnia", "design": {"dopant": "Dy", "codopant": "Sr", "share": 50}, "added_cations_1e14_per_cm2": {"Dy": 3.63, "Sr": 3.63}, "method": "Learned potentials made this structure. NEP89 quenched the two films, and PET-MAD relaxed them, and then, with every mass set to 25 u, melted the middle of the stack at 5000 K, held it at 3200 K for 4.5 ps, cooled it to 1400 K in 9 ps and then to 100 K, and relaxed it. r²SCAN in our DFT code at 500 eV (PAW, Γ point, dipole correction) then relaxed it for up to 12 steps, towards 0.12 eV/Å. Atoms tagged 0 stayed where the potentials put them, and those tagged 2 moved as one body. The undoped stacks' and crystalline oxides' values were calculated beforehand in our DFT code, with the same PAW files. A threshold shift is the vacuum step of a blank, which is the same stack with a layer of HfO₂, less this stack's. The learned potential is poor for open 4f shells, so it melted Y in place of Dy, and only the DFT relaxation tells the two apart. There Dy is trivalent, with its 4f electrons held in the core, so their levels are left out of the gap.", "check_against_measurements": "This method missed its check: for six elements, differences between mean shifts were 0.32 V off, where 0.25 was allowed and predicting no change gives 0.44. That supports a large change's direction, and not its size. The other quantities are unchecked. Measured with Dy alone, in other stacks: about −0.25 V from a 1 nm cap, of which an unknown share reached the interface (Van Elshocht et al., Journal of Vacuum Science and Technology B 27, 209, 2009). Measured with Sr alone, in other stacks: the most negative of five caps of unknown dose (Kirsch et al., Applied Physics Letters, 2008), whose shifts were 0.25 to 0.6 V in size (Sivasubramani et al., VLSI Symposium 2007).", "limits": "There is no silicon channel, gate metal or fixed charge, and the layer was put at the interface by hand. The potentials have no explicit long-range electrostatics. PET-MAD's energies favour large dipoles more than r²SCAN's do, so it probably exaggerates differences between layers. The slab's free faces can set its gap. The melt's height is fixed by an assumed volume for each oxide, which the added thickness mostly repeats.", "note": "This is one small glass. Its step scatters from glass to glass by 0.6 to 1.2 V, depending on the layer, so only the mean of many is a prediction. A state's shares are as our DFT code divides it among the atoms, and another division would give other shares.", "caution": "Some of these results are doubtful; see the notes after them.", "zero_of_the_shifts": "The blank only adds HfO₂ to HfO₂, which should shift nothing, yet its vacuum step lies 0.26 ± 0.05 V from that of the stack with no layer, for an unknown cause. So the zero of these shifts is unsure by about that much, and those from the blank were mostly more negative than the measured ones.", "threshold_shift_of_all_cells_V": {"mean": -0.905, "standard_error": 0.085, "cells": 127, "mean_from_the_stack_with_no_layer": -0.65}, "r2SCAN": {"vacuum_step_hafnia_less_silica_eV": -0.669, "slab_gap_eV": 4.357, "highest_filled_state_shares": {"Si": 0.0, "O": 0.93, "Hf": 0.04, "Dy": 0.0, "Sr": 0.02}, "lowest_empty_state_shares": {"Si": 0.05, "O": 0.61, "Hf": 0.22, "Dy": 0.05, "Sr": 0.07}, "threshold_shift_V": -0.957, "largest_force_left_eV_per_angstrom": 0.088, "dopants": {"Dy": {"effective_coordination_number": 5.84, "oxygen_bond_angstrom": 2.276, "share_of_its_oxygens_on_Si": 0.29, "share_of_its_oxygens_on_Hf": 0.71}, "Sr": {"effective_coordination_number": 5.08, "oxygen_bond_angstrom": 2.5, "share_of_its_oxygens_on_Si": 0.33, "share_of_its_oxygens_on_Hf": 0.67}}, "Si_O_Si_bridges": 44, "oxygens_on_one_Si": 8, "O_O_bonds": 0}, "structure_from_the_learned_potentials": {"cell_angstrom": [10.5, 10.5, 29.0], "elements": "Si Si O O Si O O Si O Si Si Si O O O O Si Si O O O O Si O O O O O Si O Si O O O O O Si O Si O Si O O O O O O O O O Si O Si Si Si Si O Si O O O O O Si Si O O O O O O Si O O O O O O Hf O O O O O Hf O O Hf O Hf O O Hf O O O Hf Hf O Hf Hf O O Hf O O O O Hf Hf O Hf Hf Hf O O O O Hf O O O O O O O Hf O Hf Hf O O Hf O O O O Hf Hf Hf O Hf O O Dy Sr O Dy O O O O O Sr O O Dy Sr O Dy Sr O", "tags": "100111101110010111010010101001011010100111000111111010001110000100111010112212212112222221111121121222211212222121211112221111112122212121211122111111111111111111", "positions_angstrom": [[6.725, 5.992, 14.658], [10.06, 7.42, 6.18], [2.42, 7.739, 7.318], [3.779, 8.284, 9.699], [0.084, 1.496, 12.756], [0.713, 3.485, 9.34], [4.012, 4.132, 9.888], [6.4, 3.985, 6.726], [6.558, 0.572, 10.918], [2.685, 0.501, 11.943], [5.12, 3.385, 13.615], [7.18, 6.887, 5.873], [9.618, 8.591, 7.232], [4.238, 0.586, 12.272], [2.889, 2.609, 8.242], [0.091, 7.804, 11.63], [10.381, 3.88, 10.65], [7.741, 3.667, 9.43], [6.654, 5.325, 5.784], [0.462, 5.116, 11.51], [2.307, 5.9, 5.522], [6.117, 7.909, 5.143], [5.13, 4.676, 10.88], [0.992, 3.598, 6.716], [4.591, 4.16, 12.291], [8.722, 7.001, 5.314], [2.518, 6.637, 11.132], [6.251, 1.048, 8.29], [8.091, 9.01, 7.596], [8.131, 5.415, 15.174], [3.432, 8.661, 8.168], [2.303, 0.914, 10.418], [10.265, 2.595, 11.612], [0.709, 1.144, 8.164], [6.503, 3.959, 10.422], [4.889, 4.062, 7.296], [1.153, 6.481, 11.939], [2.571, 5.163, 7.997], [4.986, 8.916, 5.768], [0.699, 9.52, 9.73], [1.634, 0.201, 9.105], [2.006, 9.476, 12.114], [0.806, 8.001, 5.276], [0.138, 6.085, 6.94], [6.625, 2.439, 6.145], [6.13, 2.213, 13.059], [8.172, 2.07, 9.479], [5.775, 6.911, 15.701], [10.12, 0.009, 11.978], [8.974, 4.443, 10.098], [3.984, 7.384, 11.059], [2.778, 10.134, 8.161], [0.577, 9.339, 11.321], [1.266, 2.675, 8.051], [3.678, 4.028, 8.362], [6.469, 0.862, 6.665], [5.162, 6.282, 10.749], [5.878, 0.756, 12.396], [5.825, 4.625, 14.425], [7.447, 4.266, 7.925], [7.717, 10.283, 6.609], [4.834, 8.659, 7.374], [3.55, 8.438, 5.081], [7.272, 0.702, 9.484], [1.484, 5.181, 6.771], [7.299, 7.582, 7.359], [1.734, 1.361, 12.942], [7.954, 9.729, 9.102], [5.847, 2.912, 16.987], [5.354, 0.035, 5.74], [6.492, 10.086, 13.292], [2.321, 7.546, 5.703], [4.333, 8.127, 12.405], [2.649, 5.996, 18.064], [3.632, 4.303, 23.868], [6.077, 7.798, 23.915], [10.168, 9.196, 14.418], [6.397, 6.046, 22.103], [7.514, 0.798, 22.383], [0.06, 6.378, 18.619], [3.676, 6.042, 21.907], [2.482, 0.974, 20.148], [2.441, 7.61, 20.175], [8.931, 9.545, 21.906], [7.514, 4.297, 22.389], [8.885, 7.798, 23.864], [3.631, 0.798, 23.858], [2.266, 7.795, 22.385], [6.072, 0.793, 23.908], [1.241, 4.296, 18.517], [5.098, 4.116, 19.904], [5.15, 1.339, 18.952], [1.583, 7.76, 18.372], [7.973, 5.67, 18.095], [8.879, 0.8, 23.86], [8.339, 0.596, 16.336], [1.453, 8.321, 14.511], [10.179, 6.045, 23.492], [7.122, 9.691, 18.439], [2.266, 4.297, 22.389], [4.93, 9.544, 23.487], [6.396, 2.548, 22.101], [1.151, 9.546, 22.105], [1.1, 0.497, 18.664], [0.37, 4.338, 16.643], [6.076, 4.293, 23.919], [10.28, 9.245, 18.404], [8.924, 2.551, 21.907], [4.928, 6.044, 23.495], [2.262, 0.798, 22.388], [3.675, 2.554, 21.908], [9.022, 5.859, 19.845], [7.517, 7.795, 22.389], [9.198, 2.461, 19.832], [1.146, 6.045, 22.098], [10.157, 0.621, 20.048], [8.149, 2.619, 18.105], [8.125, 7.732, 20.164], [8.648, 9.687, 19.771], [8.883, 4.303, 23.865], [3.678, 9.543, 21.902], [1.145, 2.546, 22.098], [5.395, 10.36, 16.206], [3.099, 9.244, 14.834], [5.232, 7.51, 19.554], [2.505, 4.318, 20.228], [9.609, 9.594, 16.33], [8.439, 8.028, 16.529], [10.178, 9.545, 23.494], [4.04, 5.969, 19.679], [0.827, 7.794, 23.915], [0.822, 0.798, 23.916], [4.928, 2.546, 23.494], [7.719, 0.911, 20.325], [0.826, 4.294, 23.915], [7.761, 4.224, 20.254], [3.635, 7.796, 23.857], [3.777, 2.571, 19.711], [10.176, 2.546, 23.492], [6.564, 4.078, 18.447], [2.463, 9.56, 18.092], [6.501, 0.953, 17.364], [6.402, 9.544, 22.095], [8.925, 6.048, 21.906], [5.183, 8.658, 14.335], [4.408, 9.67, 19.679], [0.295, 2.4, 18.424], [6.593, 7.482, 17.776], [5.326, 5.579, 17.948], [10.285, 4.248, 19.983], [3.964, 2.837, 14.552], [1.381, 6.594, 13.531], [2.825, 2.998, 17.955], [3.222, 0.968, 15.868], [0.645, 0.591, 16.605], [9.939, 1.838, 14.148], [9.617, 6.145, 16.466], [3.978, 4.63, 16.232], [0.89, 7.706, 16.302], [9.77, 2.381, 16.279], [8.324, 8.647, 12.718], [6.842, 7.058, 13.459]]}, "structure_after_r2SCAN": {"cell_angstrom": [10.5, 10.5, 29.0], "elements": "Si Si O O Si O O Si O Si Si Si O O O O Si Si O O O O Si O O O O O Si O Si O O O O O Si O Si O Si O O O O O O O O O Si O Si Si Si Si O Si O O O O O Si Si O O O O O O Si O O O O O O Hf O O O O O Hf O O Hf O Hf O O Hf O O O Hf Hf O Hf Hf O O Hf O O O O Hf Hf O Hf Hf Hf O O O O Hf O O O O O O O Hf O Hf Hf O O Hf O O O O Hf Hf Hf O Hf O O Dy Sr O Dy O O O O O Sr O O Dy Sr O Dy Sr O", "tags": "100111101110010111010010101001011010100111000111111010001110000100111010112212212112222221111121121222211212222121211112221111112122212121211122111111111111111111", "positions_angstrom": [[6.824, 5.912, 14.661], [10.06, 7.42, 6.18], [2.42, 7.739, 7.318], [3.811, 8.289, 9.69], [0.124, 1.469, 12.77], [0.71, 3.454, 9.356], [4.02, 4.13, 9.885], [6.4, 3.985, 6.726], [6.612, 0.536, 10.913], [2.729, 0.544, 11.917], [5.205, 3.329, 13.584], [7.18, 6.887, 5.873], [9.618, 8.591, 7.232], [4.284, 0.634, 12.22], [2.889, 2.609, 8.242], [0.21, 7.782, 11.694], [10.382, 3.858, 10.669], [7.757, 3.658, 9.426], [6.654, 5.325, 5.784], [0.511, 5.101, 11.479], [2.307, 5.9, 5.522], [6.117, 7.909, 5.143], [5.153, 4.663, 10.871], [0.992, 3.598, 6.716], [4.648, 4.146, 12.295], [8.722, 7.001, 5.314], [2.587, 6.617, 11.096], [6.251, 1.048, 8.29], [8.091, 9.01, 7.596], [8.259, 5.34, 15.076], [3.432, 8.661, 8.168], [2.321, 0.939, 10.393], [10.233, 2.601, 11.672], [0.709, 1.144, 8.164], [6.512, 3.93, 10.406], [4.889, 4.062, 7.296], [1.248, 6.434, 11.934], [2.571, 5.163, 7.997], [4.986, 8.916, 5.768], [0.736, 9.503, 9.76], [1.634, 0.201, 9.109], [2.104, 9.507, 12.108], [0.806, 8.001, 5.276], [0.138, 6.085, 6.94], [6.625, 2.439, 6.145], [6.229, 2.187, 13.008], [8.193, 2.064, 9.452], [5.896, 6.755, 15.775], [10.191, -0.028, 12.017], [8.986, 4.442, 10.097], [4.043, 7.384, 11.045], [2.778, 10.134, 8.161], [0.67, 9.318, 11.359], [1.266, 2.675, 8.051], [3.678, 4.028, 8.362], [6.469, 0.862, 6.665], [5.202, 6.263, 10.711], [5.92, 0.726, 12.384], [5.918, 4.546, 14.422], [7.447, 4.266, 7.925], [7.717, 10.283, 6.609], [4.834, 8.659, 7.374], [3.55, 8.438, 5.081], [7.291, 0.699, 9.472], [1.484, 5.181, 6.771], [7.299, 7.582, 7.359], [1.776, 1.412, 12.898], [7.97, 9.728, 9.089], [5.974, 2.522, 17.0], [5.354, 0.035, 5.74], [6.493, 10.045, 13.291], [2.321, 7.546, 5.703], [4.413, 8.117, 12.387], [2.783, 5.593, 18.08], [3.756, 3.846, 23.899], [6.201, 7.34, 23.946], [10.255, 8.94, 14.472], [6.521, 5.588, 22.134], [7.638, 0.34, 22.414], [0.197, 5.955, 18.664], [3.8, 5.585, 21.938], [2.628, 0.547, 20.184], [2.553, 7.146, 20.221], [9.055, 9.088, 21.938], [7.638, 3.84, 22.42], [9.009, 7.341, 23.895], [3.755, 0.341, 23.89], [2.39, 7.338, 22.416], [6.196, 0.336, 23.939], [1.36, 3.888, 18.56], [5.214, 3.708, 19.946], [5.294, 0.972, 18.991], [1.721, 7.347, 18.424], [8.125, 5.207, 18.091], [9.003, 0.342, 23.891], [8.509, 0.164, 16.456], [1.56, 8.126, 14.569], [10.303, 5.588, 23.523], [7.173, 9.276, 18.522], [2.39, 3.84, 22.42], [5.054, 9.086, 23.518], [6.52, 2.09, 22.132], [1.275, 9.089, 22.136], [1.252, 0.062, 18.724], [0.466, 3.932, 16.704], [6.2, 3.835, 23.95], [10.466, 8.81, 18.498], [9.048, 2.094, 21.938], [5.052, 5.587, 23.526], [2.386, 0.34, 22.419], [3.799, 2.096, 21.94], [9.146, 5.415, 19.866], [7.641, 7.338, 22.42], [9.334, 2.026, 19.877], [1.27, 5.588, 22.129], [10.282, 0.188, 20.088], [8.281, 2.191, 18.136], [8.248, 7.284, 20.149], [8.77, 9.252, 19.81], [9.007, 3.846, 23.896], [3.802, 9.086, 21.934], [1.269, 2.089, 22.129], [5.548, 10.09, 16.193], [3.18, 9.091, 14.879], [5.354, 7.085, 19.654], [2.622, 3.882, 20.256], [9.784, 9.171, 16.431], [8.624, 7.642, 16.734], [10.302, 9.088, 23.525], [4.162, 5.559, 19.737], [0.951, 7.336, 23.946], [0.946, 0.34, 23.948], [5.052, 2.089, 23.525], [7.849, 0.474, 20.35], [0.95, 3.836, 23.946], [7.884, 3.781, 20.279], [3.759, 7.339, 23.888], [3.895, 2.167, 19.752], [10.3, 2.089, 23.523], [6.68, 3.656, 18.487], [2.629, 9.123, 18.165], [6.668, 0.572, 17.43], [6.526, 9.087, 22.126], [9.049, 5.59, 21.938], [5.278, 8.551, 14.388], [4.587, 9.271, 19.728], [0.456, 1.974, 18.492], [6.751, 7.072, 17.876], [5.481, 5.189, 18.001], [10.406, 3.819, 20.018], [4.075, 2.72, 14.52], [1.554, 6.453, 13.517], [2.974, 2.604, 17.969], [3.439, 0.819, 15.952], [0.809, 0.182, 16.659], [9.99, 1.677, 14.192], [9.752, 5.756, 16.481], [4.124, 4.392, 16.271], [1.004, 7.385, 16.324], [9.927, 1.954, 16.366], [8.388, 8.654, 12.75], [6.9, 7.038, 13.507]]}, "notes_on_the_results": {"known_limit": "Where our DFT code holds a lanthanide's 4f shell in the core, it uses pslibrary's PAW files with an added f projector. That projector was set by agreement with VASP, so a repeat in VASP isn't wholly independent. "}, "run_times": ["melt and quench of 2 cells with the learned potential PET-MAD, 64 runs (162 atoms): 2,756 to 5,917 s each on 4 vCPUs (AMD EPYC, Intel Xeon).", "r²SCAN relaxation in our DFT code, 128 runs (162 atoms): 117 to 657 s each on 16 vCPUs (AMD EPYC, Intel Xeon).", "HSE06 single point in our DFT code, 3 runs (162 atoms): 577 to 1,061 s each on 16 vCPUs (AMD EPYC, Intel Xeon)."]}